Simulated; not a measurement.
{"material": "amorphous SiO₂/largely crystalline HfO₂ with an oxide layer of 50% Ce and 50% Mg", "family": "dipole layers between amorphous silica and largely crystalline hafnia", "design": {"dopant": "Ce", "codopant": "Mg", "share": 50}, "added_cations_1e14_per_cm2": {"Ce": 3.63, "Mg": 3.63}, "method": "Learned potentials made this structure. NEP89 quenched the two films, and PET-MAD relaxed them, and then, with every mass set to 25 u, melted the middle of the stack at 5000 K, held it at 3200 K for 4.5 ps, cooled it to 1400 K in 9 ps and then to 100 K, and relaxed it. r²SCAN at 500 eV (PAW, Γ point, dipole correction) then relaxed it for up to 12 steps, towards 0.12 eV/Å. Atoms tagged 0 stayed where the potentials put them, and those tagged 2 moved as one body. The undoped stacks' and crystalline oxides' values were calculated beforehand in the DFT code, with the same PAW files. A threshold shift is the vacuum step of a blank, which is the same stack with a layer of HfO₂, less this stack's.", "check_against_measurements": "This method missed its check: for six elements, differences between mean shifts were 0.32 V off, where 0.25 was allowed and predicting no change gives 0.44. That supports a large change's direction, and not its size. The other quantities are unchecked. No measured shift was compared for Ce.", "limits": "There is no silicon channel, gate metal or fixed charge, and the layer was put at the interface by hand. The potentials have no explicit long-range electrostatics. PET-MAD's energies favour large dipoles more than r²SCAN's do, so it probably exaggerates differences between layers. The slab's free faces can set its gap. The melt's height is fixed by an assumed volume for each oxide, which the added thickness mostly repeats.", "note": "This is one small glass. Its step scatters from glass to glass by 0.6 to 1.2 V, depending on the layer, so only the mean of many is a prediction. A state's shares are as the DFT code divides it among the atoms, and another division would give other shares.", "zero_of_the_shifts": "The blank only adds HfO₂ to HfO₂, which should shift nothing, yet its vacuum step lies 0.26 ± 0.05 V from that of the stack with no layer, for an unknown cause. So the zero of these shifts is unsure by about that much, and those from the blank were mostly more negative than the measured ones.", "threshold_shift_of_all_cells_V": {"mean": -0.422, "standard_error": 0.064, "cells": 125, "mean_from_the_stack_with_no_layer": -0.147}, "r2SCAN": {"vacuum_step_hafnia_less_silica_eV": 0.231, "slab_gap_eV": 0.4, "highest_filled_state_shares": {"Si": 0.0, "O": 0.95, "Hf": 0.05, "Ce": 0.0, "Mg": 0.0}, "lowest_empty_state_shares": {"Si": 0.0, "O": 0.03, "Hf": 0.0, "Ce": 0.97, "Mg": 0.0}, "threshold_shift_V": -1.858, "largest_force_left_eV_per_angstrom": 0.068, "dopants": {"Ce": {"effective_coordination_number": 4.88, "oxygen_bond_angstrom": 2.224, "share_of_its_oxygens_on_Si": 0.39, "share_of_its_oxygens_on_Hf": 0.65}, "Mg": {"effective_coordination_number": 4.33, "oxygen_bond_angstrom": 2.051, "share_of_its_oxygens_on_Si": 0.53, "share_of_its_oxygens_on_Hf": 0.47}}, "Si_O_Si_bridges": 39, "oxygens_on_one_Si": 18, "O_O_bonds": 0}, "structure_from_the_learned_potentials": {"cell_angstrom": [10.5, 10.5, 29.0], "elements": "Si Si O O Si O O Si O Si Si Si O O O O Si Si O O O O Si O O O O O Si O Si O O O O O Si O Si O Si O O O O O O O O O Si O Si Si Si Si O Si O O O O O Si Si O O O O O O Si O O O O O O Hf O O O O O Hf O O Hf O Hf O O Hf O O O Hf Hf O Hf Hf O O Hf O O O O Hf Hf O Hf Hf Hf O O O O Hf O O O O O O O Hf O Hf Hf O O Hf O O O O Hf Hf Hf O Hf O O O O O Ce Ce O O O Mg O O O Ce O O Ce Mg Mg Mg O", "tags": "10011110111001011101001010100101101010011100011111101000111000010011101011221221211222222111112112122221121222212121111222111111212221212121112211111111111111111111", "positions_angstrom": [[0.279, 2.786, 13.944], [10.06, 7.42, 6.416], [2.42, 7.739, 7.555], [1.502, 8.039, 12.316], [3.557, 1.632, 11.549], [0.89, 3.42, 9.774], [5.994, 6.219, 9.613], [6.4, 3.985, 6.963], [5.936, 9.824, 10.828], [9.411, 4.782, 15.511], [6.707, 9.147, 12.129], [7.18, 6.887, 6.11], [9.618, 8.591, 7.468], [2.859, 3.096, 11.788], [2.889, 2.609, 8.479], [7.304, 7.64, 11.79], [1.334, 3.665, 11.348], [7.182, 5.084, 9.596], [6.654, 5.325, 6.02], [9.754, 8.017, 10.973], [2.307, 5.9, 5.759], [6.117, 7.909, 5.379], [6.492, 2.523, 11.298], [0.992, 3.598, 6.953], [4.054, 4.732, 10.021], [8.722, 7.001, 5.55], [4.336, 6.423, 11.924], [6.251, 1.048, 8.526], [8.091, 9.01, 7.833], [9.216, 6.36, 15.821], [3.432, 8.661, 8.405], [2.519, 0.979, 10.524], [9.921, 4.013, 16.807], [0.709, 1.144, 8.4], [4.992, 2.003, 10.895], [4.889, 4.062, 7.532], [8.717, 6.894, 11.4], [2.571, 5.163, 8.233], [4.986, 8.916, 6.004], [3.765, 7.732, 9.761], [1.66, 0.234, 9.402], [10.412, 10.039, 12.768], [0.806, 8.001, 5.512], [0.138, 6.085, 7.177], [6.625, 2.439, 6.381], [1.522, 2.087, 14.748], [9.401, 2.065, 14.346], [6.779, 3.975, 10.69], [0.852, 9.647, 10.216], [8.497, 5.852, 10.168], [4.511, 6.317, 10.315], [2.778, 10.134, 8.397], [0.352, 9.006, 11.635], [1.266, 2.675, 8.288], [3.678, 4.028, 8.599], [6.469, 0.862, 6.902], [3.344, 8.878, 14.907], [5.918, 7.576, 17.506], [7.523, 1.451, 10.653], [7.447, 4.266, 8.162], [7.717, 10.283, 6.846], [4.834, 8.659, 7.61], [3.55, 8.438, 5.318], [6.872, 0.241, 9.813], [1.484, 5.181, 7.007], [7.299, 7.582, 7.596], [1.538, 5.131, 11.989], [7.93, 9.614, 9.312], [5.668, 8.671, 13.282], [5.354, 0.035, 5.977], [6.59, 2.594, 12.88], [2.321, 7.546, 5.94], [2.356, 3.101, 17.173], [7.707, 0.815, 20.116], [3.602, 4.337, 23.631], [6.047, 7.831, 23.679], [2.423, 0.755, 20.126], [6.366, 6.079, 21.867], [7.483, 0.831, 22.147], [2.183, 4.398, 19.872], [3.646, 6.076, 21.671], [10.393, 5.768, 19.007], [6.788, 6.277, 18.18], [8.9, 9.579, 21.67], [7.484, 4.33, 22.153], [8.854, 7.831, 23.628], [3.6, 0.832, 23.622], [2.235, 7.828, 22.148], [6.042, 0.826, 23.672], [10.132, 8.26, 16.342], [2.425, 7.793, 19.969], [1.453, 8.381, 17.387], [1.894, 9.591, 19.043], [0.076, 2.516, 18.878], [8.848, 0.833, 23.623], [2.523, 0.424, 17.668], [3.496, 4.282, 15.934], [10.148, 6.079, 23.256], [3.192, 5.88, 14.744], [2.235, 4.33, 22.153], [4.9, 9.577, 23.25], [6.365, 2.581, 21.864], [1.12, 9.58, 21.869], [6.502, 0.622, 17.249], [4.063, 3.391, 14.255], [6.046, 4.326, 23.682], [4.346, 7.3, 17.899], [8.894, 2.584, 21.671], [4.897, 6.078, 23.258], [2.232, 0.831, 22.151], [3.645, 2.587, 21.672], [8.579, 6.302, 19.373], [7.487, 7.829, 22.152], [2.68, 7.414, 16.108], [1.116, 6.078, 21.862], [0.046, 9.957, 19.351], [9.175, 6.3, 12.833], [6.313, 9.146, 17.822], [8.659, 9.575, 19.421], [8.852, 4.337, 23.628], [3.648, 9.577, 21.666], [1.115, 2.58, 21.861], [4.683, 4.573, 19.343], [0.966, 7.289, 15.104], [7.832, 4.265, 19.659], [10.402, 10.209, 15.82], [8.661, 2.271, 19.11], [3.654, 0.64, 12.824], [10.147, 9.578, 23.258], [3.31, 6.072, 19.388], [0.797, 7.827, 23.678], [0.791, 0.831, 23.68], [4.897, 2.579, 23.257], [7.458, 2.728, 17.443], [0.795, 4.327, 23.679], [8.579, 8.614, 14.922], [3.604, 7.83, 23.621], [0.857, 4.258, 18.22], [10.146, 2.58, 23.255], [9.059, 0.056, 14.238], [7.909, 4.535, 14.911], [6.239, 4.173, 18.262], [6.371, 9.578, 21.859], [8.894, 6.081, 21.67], [2.445, 5.655, 17.45], [7.761, 10.146, 12.728], [7.404, 0.687, 15.441], [6.572, 2.734, 14.941], [3.552, 8.652, 12.894], [0.101, 4.416, 14.387], [9.091, 7.974, 18.081], [5.046, 1.438, 15.918], [1.093, 1.174, 16.544], [5.425, 1.988, 18.602], [6.053, 7.305, 15.906], [0.367, 2.786, 12.318], [3.427, 2.26, 19.15], [5.372, 4.373, 16.475], [7.69, 7.908, 20.131], [7.444, 6.951, 14.393], [3.447, 4.846, 12.849], [0.64, 6.295, 13.332], [3.494, 1.476, 14.593], [8.458, 0.487, 17.912]]}, "structure_after_r2SCAN": {"cell_angstrom": [10.5, 10.5, 29.0], "elements": "Si Si O O Si O O Si O Si Si Si O O O O Si Si O O O O Si O O O O O Si O Si O O O O O Si O Si O Si O O O O O O O O O Si O Si Si Si Si O Si O O O O O Si Si O O O O O O Si O O O O O O Hf O O O O O Hf O O Hf O Hf O O Hf O O O Hf Hf O Hf Hf O O Hf O O O O Hf Hf O Hf Hf Hf O O O O Hf O O O O O O O Hf O Hf Hf O O Hf O O O O Hf Hf Hf O Hf O O O O O Ce Ce O O O Mg O O O Ce O O Ce Mg Mg Mg O", "tags": "10011110111001011101001010100101101010011100011111101000111000010011101011221221211222222111112112122221121222212121111222111111212221212121112211111111111111111111", "positions_angstrom": [[0.086, 2.793, 13.839], [10.06, 7.42, 6.416], [2.42, 7.739, 7.555], [1.366, 7.999, 12.254], [3.484, 1.626, 11.482], [0.811, 3.424, 9.711], [5.939, 6.193, 9.571], [6.4, 3.985, 6.963], [5.84, 9.811, 10.722], [9.055, 4.71, 15.344], [6.566, 9.108, 12.028], [7.18, 6.887, 6.11], [9.618, 8.591, 7.468], [2.731, 3.063, 11.718], [2.889, 2.609, 8.479], [7.146, 7.599, 11.681], [1.212, 3.639, 11.284], [7.137, 5.062, 9.586], [6.654, 5.325, 6.02], [9.616, 8.039, 10.925], [2.307, 5.9, 5.759], [6.117, 7.909, 5.379], [6.428, 2.511, 11.288], [0.992, 3.598, 6.953], [4.022, 4.712, 10.034], [8.722, 7.001, 5.55], [4.257, 6.395, 11.913], [6.251, 1.048, 8.526], [8.091, 9.01, 7.833], [8.889, 6.28, 15.708], [3.432, 8.661, 8.405], [2.454, 0.961, 10.475], [9.516, 3.855, 16.592], [0.709, 1.144, 8.4], [4.921, 2.015, 10.854], [4.889, 4.062, 7.532], [8.6, 6.9, 11.352], [2.571, 5.163, 8.233], [4.986, 8.916, 6.004], [3.744, 7.73, 9.769], [1.611, 0.193, 9.375], [10.271, 10.014, 12.76], [0.806, 8.001, 5.512], [0.138, 6.085, 7.177], [6.625, 2.439, 6.381], [1.42, 2.266, 14.673], [9.3, 1.973, 14.277], [6.711, 3.971, 10.686], [0.799, 9.617, 10.203], [8.445, 5.839, 10.134], [4.476, 6.297, 10.305], [2.778, 10.134, 8.397], [0.218, 9.004, 11.613], [1.266, 2.675, 8.288], [3.678, 4.028, 8.599], [6.469, 0.862, 6.902], [3.12, 8.589, 14.743], [5.458, 7.378, 17.273], [7.479, 1.454, 10.645], [7.447, 4.266, 8.162], [7.717, 10.283, 6.846], [4.834, 8.659, 7.61], [3.55, 8.438, 5.318], [6.857, 0.236, 9.802], [1.484, 5.181, 7.007], [7.299, 7.582, 7.596], [1.398, 5.109, 11.897], [7.931, 9.621, 9.308], [5.511, 8.661, 13.174], [5.354, 0.035, 5.977], [6.516, 2.539, 12.862], [2.321, 7.546, 5.94], [1.842, 2.857, 17.162], [7.129, 0.62, 19.92], [2.992, 4.171, 23.434], [5.438, 7.665, 23.482], [1.752, 0.675, 19.941], [5.757, 5.913, 21.67], [6.874, 0.665, 21.949], [1.664, 4.242, 19.712], [3.036, 5.91, 21.473], [9.85, 5.591, 18.855], [6.306, 6.089, 17.966], [8.291, 9.413, 21.473], [6.875, 4.164, 21.956], [8.245, 7.665, 23.43], [2.991, 0.666, 23.425], [1.626, 7.662, 21.951], [5.433, 0.66, 23.474], [9.79, 8.192, 16.303], [1.9, 7.585, 19.796], [1.116, 8.213, 17.271], [1.456, 9.415, 18.958], [-0.509, 2.392, 18.777], [8.239, 0.667, 23.426], [2.238, 0.215, 17.592], [2.865, 3.998, 15.744], [9.539, 5.913, 23.058], [2.627, 5.633, 14.574], [1.626, 4.164, 21.956], [4.291, 9.411, 23.053], [5.756, 2.415, 21.667], [0.511, 9.414, 21.671], [6.071, 0.453, 17.063], [3.908, 3.296, 14.109], [5.436, 4.16, 23.485], [3.889, 7.112, 17.696], [8.285, 2.418, 21.473], [4.288, 5.912, 23.061], [1.623, 0.665, 21.954], [3.036, 2.421, 21.475], [8.041, 6.143, 19.227], [6.877, 7.663, 21.955], [2.289, 7.202, 15.986], [0.507, 5.912, 21.664], [-0.428, 9.728, 19.084], [9.02, 6.306, 12.785], [5.863, 8.951, 17.543], [8.163, 9.408, 19.256], [8.243, 4.171, 23.431], [3.039, 9.411, 21.469], [0.506, 2.414, 21.664], [4.191, 4.396, 19.294], [0.584, 7.277, 14.986], [7.269, 4.112, 19.531], [10.121, 10.158, 15.774], [8.092, 2.14, 19.017], [3.555, 0.572, 12.71], [9.538, 9.412, 23.06], [2.818, 5.88, 19.242], [0.188, 7.661, 23.481], [0.182, 0.665, 23.483], [4.288, 2.413, 23.06], [6.976, 2.654, 17.25], [0.186, 4.161, 23.481], [8.251, 8.586, 14.875], [2.995, 7.664, 23.424], [0.32, 4.079, 18.124], [9.537, 2.414, 23.058], [8.799, 0.025, 14.209], [7.557, 4.518, 14.713], [5.692, 4.011, 18.134], [5.762, 9.412, 21.662], [8.285, 5.915, 21.473], [1.964, 5.43, 17.245], [7.645, 10.082, 12.599], [7.063, 0.692, 15.269], [6.127, 2.727, 14.908], [3.402, 8.59, 12.762], [-0.202, 4.396, 14.251], [8.612, 7.804, 17.929], [4.642, 1.28, 15.779], [0.811, 1.095, 16.525], [4.997, 1.844, 18.446], [5.629, 7.076, 15.674], [0.222, 2.759, 12.221], [2.99, 2.071, 19.06], [4.693, 4.198, 16.423], [7.112, 7.759, 19.919], [7.192, 6.893, 14.276], [3.281, 4.802, 12.77], [0.493, 6.208, 13.3], [3.253, 1.371, 14.422], [7.978, 0.357, 17.759]]}, "run_times": ["melt and quench of 2 cells with the learned potential PET-MAD, 64 runs (164 atoms): 2,116 to 5,305 s each on 4 vCPUs (AMD EPYC, Intel Xeon).", "r²SCAN relaxation, 128 runs (164 atoms): 418 to 20,547 s each on 16 vCPUs (AMD EPYC, Intel Xeon).", "HSE06 single point, 4 runs (164 atoms): 503 to 865 s each on 16 vCPUs (AMD EPYC, Intel Xeon)."]}